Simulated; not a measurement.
{"formula": "Sr3Ga2Sb4", "space_group": "C2/c", "property": "effective masses", "method": {"name": "r²SCAN+rVV10 without spin–orbit coupling or phonons, as the bare bands' conductivity masses, averaged over each edge's carriers at 300 K", "program": "The DFT code and BoltzTraP2 26.3.1", "known_error": "In our tests against HSE06 with spin–orbit coupling, r²SCAN's mean masses were 8% off for the electrons of 12 semiconductors and 13% off for the holes of nine, which were mostly too light."}, "notes": ["A carrier's mass is the harmonic mean over directions.", "The distance to the next band is the least at one k-point, among the states within 0.1 eV of the edge.", "Spin–orbit coupling on its heavy atoms can change the masses markedly.", "Coordinates of k are in the reciprocal axes of the conventional cell."], "caution": "The crystal's structure or ground state is in some doubt; see the notes after the results.", "structure": {"cell": {"a": 14.378, "b": 11.261, "c": 7.182, "beta": 91.87}, "sites": [["Sr", "4e", 0, 0.103, 0.25], ["Sr", "8f", 0.1221, 0.3758, 0.9815], ["Ga", "8f", 0.204, 0.1182, 0.5832], ["Sb", "8f", 0.1161, 0.3259, 0.4834], ["Sb", "8f", 0.1536, 0.0887, 0.9312]], "relaxed_in": "r²SCAN+rVV10", "starting_structure": "a calculated one from the Alexandria database"}, "values": {"electron_mass_mₑ": 0.41, "electron_masses_by_direction_mₑ": {"along b": 0.26, "at 2° from c": 0.49, "at 2° from the normal to the bc plane": 0.65}, "electron_density_of_states_mass_mₑ": 0.62, "effective_density_of_conduction_states_at_300_K_per_cm3": 1.2e+19, "conduction_bottom_at": "near k = (0.36, 0, −0.02)", "distance_to_the_next_conduction_band_eV": 0.14, "hole_mass_mₑ": 0.26, "hole_masses_by_direction_mₑ": {"at 20° from the normal to the ab plane": 0.14, "at 20° from a": 0.44, "along b": 0.45}, "hole_density_of_states_mass_mₑ": 0.28, "effective_density_of_valence_states_at_300_K_per_cm3": 3.8e+18, "valence_top_at": "Γ", "distance_to_the_next_valence_band_eV": 0.52}, "ground_state": {"method": "r²SCAN+rVV10", "program": "dft", "energy_above_hull_meV_per_atom": 37, "magnetic_order": "none"}, "notes_on_the_results": {"notes": ["The remaining notes are on the crystal's structure and ground state.", "In r²SCAN+rVV10, a gap as narrow as this crystal's is often half the real one, or less."]}, "run_times": {"this_property": ["r²SCAN+rVV10 single point with band energies, 6 runs (18 atoms, 48 k-points): from 11 s (bands at 30 k-points) to 61 s (bands at 320 k-points) on 16 vCPUs (AMD EPYC), summing to 3.6 min.", "BoltzTraP2, band interpolation and Boltzmann transport (18 atoms, 3 bands, 720 irreducible k-points): 17 s on 4 vCPUs (AMD EPYC).", "Together these used 60 vCPU-minutes."]}}